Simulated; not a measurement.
{"formula": "CaGa2O4", "space_group": "Pna2_1", "property": "point defect", "of": {"defect": "Mg on Ga's site", "site": ["Ga", "4a", 0.1517, 0.2399, 0.3458]}, "method": {"name": "r²SCAN supercell at one k-point, searched from several starting structures in PBEsol, corrected for its size, and set against HSE06's band edges", "program": "VASP 6.6.1, with our DFT code for the band edges and the permittivity, and pydefect 0.10.1 for the correction", "known_error": "Twenty-four acceptors' levels were 0.26 eV from measured ones on average, and mostly too deep; formation energies were 0.5 eV off for Schottky and Frenkel pairs, nearly all in halides, and a like calculation of neutral oxygen vacancies was 0.8 eV off."}, "notes": ["The remaining notes are on the crystal's structure and ground state.", "The gap in r²SCAN is typically 20 to 30% too narrow, by our tests."], "structure": {"cell": {"a": 10.329, "b": 7.727, "c": 9.133}, "sites": [["Ca", "4a", 0.1144, 0.0027, 0], ["Ca", "4a", 0.1796, 0.4933, 0.0482], ["Ga", "4a", 0.094, 0.6853, 0.6717], ["Ga", "4a", 0.1166, 0.2838, 0.6729], ["Ga", "4a", 0.129, 0.6917, 0.3448], ["Ga", "4a", 0.1517, 0.2399, 0.3458], ["O", "4a", 0.0314, 0.4764, 0.6081], ["O", "4a", 0.0423, 0.2404, 0.8529], ["O", "4a", 0.047, 0.1729, 0.1944], ["O", "4a", 0.0921, 0.1338, 0.5157], ["O", "4a", 0.1798, 0.6578, 0.8443], ["O", "4a", 0.1974, 0.4706, 0.3193], ["O", "4a", 0.2058, 0.7455, 0.5223], ["O", "4a", 0.2037, 0.7946, 0.1789]], "relaxed_in": "r²SCAN", "starting_structure": "a measured one from the Crystallography Open Database"}, "values": {"host_band_gap_eV": 4.87, "stable_charges": [2, 0, -1], "transition_levels": [{"charges": "+2/0", "above_valence_band_eV": 0.73, "below_conduction_band_eV": 4.14}, {"charges": "0/-1", "above_valence_band_eV": 1.36, "below_conduction_band_eV": 3.51}], "formation_energy_with_fermi_level_at_valence_band_top_eV": {"+3": 1.1, "+2": 0.99, "+1": 2.48, "0": 2.46, "-1": 3.82}, "formation_energy_with_fermi_level_in_mid_gap_eV": 1.38, "growth_for_these_energies": {"favours_the_defect": "most", "chemical_potentials_from_elements_at_0_K_eV": {"Mg": -5.13, "Ga": -3.61}, "in_equilibrium_with": ["O₂ gas at 1000 K and 1 bar", "solid Ca₃Ga₄O₉ from the Materials Project", "solid MgGa₂O₄ from OQMD"]}, "unpaired_electrons": {"+2": 1, "0": 1, "-1": 0}, "capture_of_a_carrier": {"charge_before": 0, "captures": "electron", "zero_phonon_line_eV": 3.51, "relaxation_energy_eV": 1.68, "mean_phonon_energy_meV": 48, "huang_rhys_factor": 35.1, "classical_barrier_to_nonradiative_capture_eV": 0.5, "emission_peak_if_radiative_eV": 1.83, "emission_width_at_300_K_eV": 0.78}}, "ground_state": {"method": "r²SCAN", "program": "our DFT code", "energy_above_hull_meV_per_atom": 0, "magnetic_order": "none"}, "notes_on_the_results": {"notes": ["Charges from +3 to −1 were calculated, in a supercell of 112 atoms whose images lie 12.0 Å apart. There, at one mean-value k-point, away from Γ, VASP relaxed 20 defect structures with PBEsol, and then, with r²SCAN, the best at each charge that the defect held. A relaxation stops, often at its first step in the second functional, once it is predicted to gain under 4 meV more in the first or 8 meV in the second, and that gain is counted. One that runs out of steps may have up to 50 meV left. The size correction (after Kumagai and Oba) uses a static permittivity of 10.7 to 12.6 by axis. Of three sites it is on the one that is lowest at a charge of −1, by 0.06 and 0.24 eV in PBEsol. Its other charges were started only there, and on another site its levels may differ. Of the four sites that Ga has, only three were calculated.", "Aligned by the mean electrostatic potential, HSE06's valence-band top lies 0.78 eV below r²SCAN's, and its conduction-band bottom 0.34 eV above r²SCAN's, whose gap is 3.75 eV with the supercell's settings. Unless it is said below, a deep level stays put while those edges move, so its depth changes by that edge's shift.", "The level (+2/0) takes more than one electron at once (negative U), and there the charge +1 lies 0.76 eV higher.", "At a charge of −1, it has 4 O at 1.91 to 1.97 Å, where Ga had 4 O at 1.83 to 1.86 Å. At a charge of 0, with one unpaired electron and 86% of the atoms' spin on two O, it has 4 O at 1.90 to 1.97 Å, where Ga had 4 O at 1.83 to 1.86 Å. At a charge of +2, with one unpaired electron and 89% of the atoms' spin on two O, it has 5 O at 1.98 to 2.18 Å, where Ga had 4 O at 1.83 to 1.86 Å (of which 1 O is now 2.75 Å away), and lies 1.3 Å off the site, and one O atom has moved 1.2 Å towards the defect's site, and two O have formed a bond of 1.36 Å.", "At a charge of 0 the defect can capture an electron from the conduction-band bottom, which frees 3.51 eV. The atoms then move, by 4.8 amu^½ Å in mass-weighted distance, and give 1.68 eV to phonons, so the emission peaks at 1.83 eV. Of that relaxation, 0.35 eV is the correction for the cell's size, mostly for the ions' polarisation beyond it. The motion and its forces are only those within the cell. By the forces that set off that motion, the phonons' mean energy is 48 meV, and so the Huang–Rhys factor is 35. That makes the band 0.67 eV wide at half its height in the cold, and 0.78 eV at 300 K. The two states' parabolas cross 0.50 eV up, which is the classical barrier to capture without light. Any error in HSE06's gap passes into these energies. Stiff modes rule the phonons' mean energy, so the Huang–Rhys factor is a lower bound. In our tests in GaN, this method's emission peaks were 0.15 to 0.9 eV too low.", "O₂ is taken as no richer than at 1000 K and 1 bar, and all else is at 0 K. With the Fermi level less than 1.05 eV below the conduction-band bottom its energy is below zero, so it would form until it had pushed the Fermi level back.", "At a charge of +3, where it isn't stable, the last carriers may be the band's own, which only so small a cell holds near the defect. The level (+2/0) lies inside r²SCAN's own valence band, and would leave the gap if it moved with that edge to HSE06's. By this method, the last hole at a charge of +2 is bound hardly more deeply, if at all, than one that traps itself in the perfect crystal, which gains 1.08 eV with its self-interaction avoided. So it may belong or pass to the host, and that charge may not be stable. Only the nearest neighbours are listed, so longer bonds may be left out. HSE06 often makes so wide a gap too narrow, by a few tenths of an eV or, in the widest, by over 2 eV, so levels may lie further from one edge or both than is given, and one just inside the true gap may be missed. The edges' error also passes into the formation energies of charged states, and of those with a shallow or localised carrier."]}, "run_times": {"this_property": ["Our DFT code, r²SCAN single point (56 atoms, 3×3×3 k-mesh): 32 s on 4 vCPUs (AMD EPYC 9R05).", "Our DFT code, HSE06 single point (56 atoms, 8 k-points): 94 s on 32 vCPUs (AMD EPYC).", "Our DFT code, r²SCAN single point with band energies (56 atoms, 36 k-points, bands at 4 k-points): 30 s on 16 vCPUs (Intel Xeon).", "Our DFT code, r²SCAN DFPT Γ-point phonons, permittivity and Born charges with their ground state (56 atoms, 3×3×3 k-mesh, further k-points of its own for the field's response): 15 min on 16 vCPUs (Intel Xeon).", "pydefect, finite-size charge corrections, 24 runs: 2 to 4 s each on 4 vCPUs, summing to 69 s.", "Its runs, timed or not, include those on the perfect crystal, and any on an element, but not those behind its hull of competing phases."]}}